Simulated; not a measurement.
{"formula": "La2Fe4Co13", "space_group": "R3m", "property": "Bader charges", "method": {"name": "r²SCAN, with Bader's analysis of the density", "program": "our DFT code", "known_error": "In our tests on over 100 crystals, our DFT code's and VASP's mean charges of an element differed by 0.01 e in the median, and by about 0.3 e at most, in perchlorates, where our DFT code's match a calculation with all the electrons."}, "notes": ["Sites are numbered by element in the order of the structure's list, and are given only where an element's atoms differ by 0.05 e or more.", "A Bader charge is not an oxidation state: in a salt it's usually smaller, and in an alloy it also counts how the atoms share the space.", "Our own script averages the atoms' charges, and gives any maximum of the density on a bond between two like atoms of a non-metal or metalloid to those atoms.", "Electrons between the atoms, as in an electride, count as an atom's unless the density has a maximum there.", "The remaining notes are on the crystal's structure and ground state.", "r²SCAN puts the magnetic metals Cr, Fe and Co too low in energy beside many of their compounds, so one that has been made can seem unstable, most of all where that element is among its competing phases.", "r²SCAN can give a metal moments that are too large, or that the real one lacks, and can choose the wrong order."], "values": {"mean_charges_e": {"La": 1.43, "Fe": 0.11, "Co": -0.25}, "charges_of_unlike_sites_e": {"Fe1": 0.27, "Fe2": 0.05, "Co1": -0.09, "Co2": -0.33, "Co3": -0.31, "Co4": -0.22}, "mean_basin_volumes_Å3": {"La": 19.5, "Fe": 11.7, "Co": 13.2}}, "structure": {"cell": {"a": 8.463, "c": 12.432}, "sites": [["La", "3a", 0, 0, 0], ["La", "3a", 0, 0, 0.3222], ["Fe", "3a", 0, 0, 0.5719], ["Fe", "9b", 0.1702, 0.8298, 0.4962], ["Co", "3a", 0, 0, 0.757], ["Co", "9b", 0.1681, 0.8319, 0.1565], ["Co", "9b", 0.1688, 0.8312, 0.831], ["Co", "18c", -0.0022, 0.2806, 0.6617]], "relaxed_in": "r²SCAN", "starting_structure": "a guess, made by putting other elements into another crystal's structure, and relaxing or resizing it with learned potentials"}, "ground_state": {"method": "r²SCAN", "program": "our DFT code", "energy_above_hull_meV_per_atom": 100, "magnetic_order": "ferromagnetic"}, "run_times": {"this_property": ["Our DFT code, r²SCAN single point with Bader charges (19 atoms, 400 k-points, spin-polarised): 2.6 min on 16 vCPUs (Intel Xeon)."]}}